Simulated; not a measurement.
{"formula": "Ti3Sn2O10", "space_group": "Cmm2", "property": "Raman spectrum", "method": {"name": "harmonic modes at Γ, from force constants, Born charges and Raman tensors by perturbation theory in r²SCAN, with Placzek's formula for a powder's areas at 532 nm and 300 K, off resonance", "program": "The DFT code, with our own scripts for the modes, their symmetries and their areas", "known_error": "In our tests on 40 insulators, half of 110 measured Raman lines were met within 1.4%, and nine in ten within 7%; none of those crystals had an imaginary mode at Γ."}, "notes": ["Strongest means of largest area. Widths aren't calculated, and a narrow line may stand taller.", "A mode whose frequency is imaginary or zero has no Raman strength.", "Only a few kinds of bond are examined in naming a mode's motion, so it may also stretch others.", "Polar modes are given at their transverse frequencies, with only the Raman area that is scattered within about 15 cm⁻¹ of those. Their longitudinal and oblique waves scatter at other frequencies, and are left out of the lines, the total and the shares.", "A negative frequency is an imaginary one.", "Stability away from Γ wasn't calculated.", "The values leave out spin–orbit coupling.", "The remaining notes are on the crystal's structure and ground state.", "The gap in r²SCAN is typically 20 to 30% too narrow, by our tests."], "caution": "Some of these results are doubtful; see the notes after them.", "structure": {"cell": {"a": 6.591, "b": 6.597, "c": 15.296}, "sites": [["Ti", "2a", 0, 0, 0], ["Ti", "2a", 0, 0, 0.192], ["Ti", "2a", 0, 0, 0.3916], ["Ti", "2a", 0, 0, 0.591], ["Ti", "2b", 0, 0.5, 0.0917], ["Ti", "2b", 0, 0.5, 0.6894], ["Sn", "2a", 0, 0, 0.791], ["Sn", "2b", 0, 0.5, 0.2893], ["Sn", "2b", 0, 0.5, 0.4926], ["Sn", "2b", 0, 0.5, 0.8946], ["O", "4d", 0.297, 0, 0.3909], ["O", "4d", 0.2999, 0, 0.1869], ["O", "4d", 0.2999, 0, 0.5951], ["O", "4d", 0.3011, 0, 0.9993], ["O", "4d", 0.3088, 0, 0.7879], ["O", "4e", 0, 0.1876, 0.2906], ["O", "4e", 0, 0.1877, 0.4907], ["O", "4e", 0, 0.1913, 0.8978], ["O", "4e", 0, 0.1941, 0.0935], ["O", "4e", 0, 0.1994, 0.6858]], "relaxed_in": "r²SCAN", "starting_structure": "a calculated one from the Materials Project"}, "values": {"lines_allowed_by_symmetry": 87, "strongest_line_cm-1": null, "strongest_line_percent_of_area": null, "strongest_line_efficiency_1e-9_per_cm_per_sr": null, "total_efficiency_1e-9_per_cm_per_sr": null, "lines": [{"frequency_cm-1": -73, "symmetry": "B1", "area_percent_of_strongest": null, "kinetic_energy_and_motion": "Ti 87%; stretches Ti–O"}, {"frequency_cm-1": -71, "symmetry": "B2", "area_percent_of_strongest": null, "kinetic_energy_and_motion": "Ti 89%; stretches Ti–O"}, {"frequency_cm-1": 13, "symmetry": "B2", "area_percent_of_strongest": null, "kinetic_energy_and_motion": "Ti 87%"}, {"frequency_cm-1": 79, "symmetry": "B2", "area_percent_of_strongest": null, "kinetic_energy_and_motion": "Sn 63%, Ti 23%"}, {"frequency_cm-1": 80, "symmetry": "B1", "area_percent_of_strongest": null, "kinetic_energy_and_motion": "Ti 57%, Sn 33%"}, {"frequency_cm-1": 86, "symmetry": "B1", "area_percent_of_strongest": null, "kinetic_energy_and_motion": "Sn 68%, Ti 21%"}, {"frequency_cm-1": 103, "symmetry": "B2", "area_percent_of_strongest": null, "kinetic_energy_and_motion": "Sn 48%, Ti 47%"}, {"frequency_cm-1": 119, "symmetry": "B1", "area_percent_of_strongest": null, "kinetic_energy_and_motion": "Sn 78%"}, {"frequency_cm-1": 129, "symmetry": "A1", "area_percent_of_strongest": null, "kinetic_energy_and_motion": "Ti 49%, Sn 46%"}, {"frequency_cm-1": 137, "symmetry": "A2", "area_percent_of_strongest": null, "kinetic_energy_and_motion": "O 100%"}, {"frequency_cm-1": 157, "symmetry": "B2", "area_percent_of_strongest": null, "kinetic_energy_and_motion": "O 52%, Sn 29%, Ti 20%; stretches Ti–O"}, {"frequency_cm-1": 164, "symmetry": "A2", "area_percent_of_strongest": null, "kinetic_energy_and_motion": "O 100%"}, {"frequency_cm-1": 178, "symmetry": "A1", "area_percent_of_strongest": null, "kinetic_energy_and_motion": "Sn 66%, O 20%"}, {"frequency_cm-1": 183, "symmetry": "A2", "area_percent_of_strongest": null, "kinetic_energy_and_motion": "O 100%"}, {"frequency_cm-1": 188, "symmetry": "B1", "area_percent_of_strongest": null, "kinetic_energy_and_motion": "O 72%, Sn 21%"}, {"frequency_cm-1": 189, "symmetry": "B2", "area_percent_of_strongest": null, "kinetic_energy_and_motion": "O 50%, Ti 32%, Sn 17%"}, {"frequency_cm-1": 200, "symmetry": "A1", "area_percent_of_strongest": null, "kinetic_energy_and_motion": "Sn 39%, Ti 35%, O 27%"}, {"frequency_cm-1": 209, "symmetry": "B1", "area_percent_of_strongest": null, "kinetic_energy_and_motion": "O 38%, Ti 33%, Sn 29%; stretches Ti–O"}, {"frequency_cm-1": 222, "symmetry": "B2", "area_percent_of_strongest": null, "kinetic_energy_and_motion": "Sn 45%, O 38%, Ti 17%"}, {"frequency_cm-1": 226, "symmetry": "A1", "area_percent_of_strongest": null, "kinetic_energy_and_motion": "Sn 60%, Ti 31%"}, {"frequency_cm-1": 228, "symmetry": "B2", "area_percent_of_strongest": null, "kinetic_energy_and_motion": "Sn 56%, O 31%"}, {"frequency_cm-1": 238, "symmetry": "B1", "area_percent_of_strongest": null, "kinetic_energy_and_motion": "O 59%, Sn 29%"}, {"frequency_cm-1": 254, "symmetry": "A2", "area_percent_of_strongest": null, "kinetic_energy_and_motion": "O 100%"}, {"frequency_cm-1": 257, "symmetry": "B1", "area_percent_of_strongest": null, "kinetic_energy_and_motion": "Ti 59%, O 30%"}, {"frequency_cm-1": 257, "symmetry": "A2", "area_percent_of_strongest": null, "kinetic_energy_and_motion": "O 100%"}, {"frequency_cm-1": 262, "symmetry": "A1", "area_percent_of_strongest": null, "kinetic_energy_and_motion": "Ti 69%, Sn 21%"}, {"frequency_cm-1": 263, "symmetry": "B1", "area_percent_of_strongest": null, "kinetic_energy_and_motion": "O 57%, Ti 27%, Sn 16%"}, {"frequency_cm-1": 267, "symmetry": "B2", "area_percent_of_strongest": null, "kinetic_energy_and_motion": "O 89%"}, {"frequency_cm-1": 288, "symmetry": "B2", "area_percent_of_strongest": null, "kinetic_energy_and_motion": "O 82%"}, {"frequency_cm-1": 294, "symmetry": "A1", "area_percent_of_strongest": null, "kinetic_energy_and_motion": "O 67%, Sn 29%; stretches Ti–O"}, {"frequency_cm-1": 296, "symmetry": "B1", "area_percent_of_strongest": null, "kinetic_energy_and_motion": "O 93%"}, {"frequency_cm-1": 299, "symmetry": "B2", "area_percent_of_strongest": null, "kinetic_energy_and_motion": "O 93%"}, {"frequency_cm-1": 300, "symmetry": "B2", "area_percent_of_strongest": null, "kinetic_energy_and_motion": "Ti 41%, Sn 35%, O 24%"}, {"frequency_cm-1": 316, "symmetry": "B1", "area_percent_of_strongest": null, "kinetic_energy_and_motion": "Ti 51%, O 41%"}, {"frequency_cm-1": 317, "symmetry": "B1", "area_percent_of_strongest": null, "kinetic_energy_and_motion": "O 60%, Ti 29%"}, {"frequency_cm-1": 330, "symmetry": "B2", "area_percent_of_strongest": null, "kinetic_energy_and_motion": "Ti 64%, O 30%"}, {"frequency_cm-1": 334, "symmetry": "A2", "area_percent_of_strongest": null, "kinetic_energy_and_motion": "O 100%"}, {"frequency_cm-1": 338, "symmetry": "A1", "area_percent_of_strongest": null, "kinetic_energy_and_motion": "Ti 55%, Sn 27%, O 18%"}, {"frequency_cm-1": 343, "symmetry": "A2", "area_percent_of_strongest": null, "kinetic_energy_and_motion": "O 100%"}, {"frequency_cm-1": 343, "symmetry": "B1", "area_percent_of_strongest": null, "kinetic_energy_and_motion": "Ti 66%, O 24%"}, {"frequency_cm-1": 350, "symmetry": "B2", "area_percent_of_strongest": null, "kinetic_energy_and_motion": "Ti 55%, O 31%"}, {"frequency_cm-1": 352, "symmetry": "A1", "area_percent_of_strongest": null, "kinetic_energy_and_motion": "Ti 64%, O 19%, Sn 17%"}, {"frequency_cm-1": 355, "symmetry": "B1", "area_percent_of_strongest": null, "kinetic_energy_and_motion": "Ti 49%, O 43%"}, {"frequency_cm-1": 370, "symmetry": "A1", "area_percent_of_strongest": null, "kinetic_energy_and_motion": "Ti 74%, Sn 17%"}, {"frequency_cm-1": 374, "symmetry": "B2", "area_percent_of_strongest": null, "kinetic_energy_and_motion": "O 95%; stretches Ti–O"}, {"frequency_cm-1": 388, "symmetry": "B2", "area_percent_of_strongest": null, "kinetic_energy_and_motion": "O 95%; stretches Ti–O"}, {"frequency_cm-1": 389, "symmetry": "A2", "area_percent_of_strongest": null, "kinetic_energy_and_motion": "O 100%"}, {"frequency_cm-1": 406, "symmetry": "A1", "area_percent_of_strongest": null, "kinetic_energy_and_motion": "Ti 77%, O 21%; stretches Ti–O"}, {"frequency_cm-1": 407, "symmetry": "A2", "area_percent_of_strongest": null, "kinetic_energy_and_motion": "O 100%"}, {"frequency_cm-1": 408, "symmetry": "B2", "area_percent_of_strongest": null, "kinetic_energy_and_motion": "O 90%; stretches Ti–O"}, {"frequency_cm-1": 420, "symmetry": "A2", "area_percent_of_strongest": null, "kinetic_energy_and_motion": "O 100%"}, {"frequency_cm-1": 427, "symmetry": "B1", "area_percent_of_strongest": null, "kinetic_energy_and_motion": "O 78%, Ti 20%; stretches Ti–O"}, {"frequency_cm-1": 431, "symmetry": "B2", "area_percent_of_strongest": null, "kinetic_energy_and_motion": "O 99%; stretches Ti–O"}, {"frequency_cm-1": 451, "symmetry": "B1", "area_percent_of_strongest": null, "kinetic_energy_and_motion": "O 79%, Ti 20%; stretches Ti–O"}, {"frequency_cm-1": 454, "symmetry": "B1", "area_percent_of_strongest": null, "kinetic_energy_and_motion": "O 96%; stretches Sn–O and Ti–O"}, {"frequency_cm-1": 459, "symmetry": "A1", "area_percent_of_strongest": null, "kinetic_energy_and_motion": "O 94%; stretches Ti–O"}, {"frequency_cm-1": 464, "symmetry": "B2", "area_percent_of_strongest": null, "kinetic_energy_and_motion": "O 87%; stretches Ti–O"}, {"frequency_cm-1": 473, "symmetry": "B2", "area_percent_of_strongest": null, "kinetic_energy_and_motion": "O 84%, Ti 15%; stretches Ti–O and Sn–O"}, {"frequency_cm-1": 476, "symmetry": "B1", "area_percent_of_strongest": null, "kinetic_energy_and_motion": "O 92%; stretches Ti–O"}, {"frequency_cm-1": 486, "symmetry": "A1", "area_percent_of_strongest": null, "kinetic_energy_and_motion": "O 96%; stretches Ti–O"}, {"frequency_cm-1": 487, "symmetry": "B1", "area_percent_of_strongest": null, "kinetic_energy_and_motion": "O 98%; stretches Sn–O and Ti–O"}, {"frequency_cm-1": 490, "symmetry": "B2", "area_percent_of_strongest": null, "kinetic_energy_and_motion": "O 93%; stretches Ti–O and Sn–O"}, {"frequency_cm-1": 491, "symmetry": "B1", "area_percent_of_strongest": null, "kinetic_energy_and_motion": "O 97%; stretches Sn–O"}, {"frequency_cm-1": 502, "symmetry": "B1", "area_percent_of_strongest": null, "kinetic_energy_and_motion": "O 94%; stretches Sn–O and Ti–O"}, {"frequency_cm-1": 519, "symmetry": "B1", "area_percent_of_strongest": null, "kinetic_energy_and_motion": "O 94%; stretches Sn–O"}, {"frequency_cm-1": 535, "symmetry": "A1", "area_percent_of_strongest": null, "kinetic_energy_and_motion": "O 97%; stretches Ti–O"}, {"frequency_cm-1": 552, "symmetry": "B1", "area_percent_of_strongest": null, "kinetic_energy_and_motion": "O 95%; stretches Sn–O"}, {"frequency_cm-1": 554, "symmetry": "A1", "area_percent_of_strongest": null, "kinetic_energy_and_motion": "O 94%; stretches Sn–O and Ti–O"}, {"frequency_cm-1": 562, "symmetry": "B2", "area_percent_of_strongest": null, "kinetic_energy_and_motion": "O 90%; stretches Sn–O and Ti–O"}, {"frequency_cm-1": 563, "symmetry": "A1", "area_percent_of_strongest": null, "kinetic_energy_and_motion": "O 98%; stretches Ti–O and Sn–O"}, {"frequency_cm-1": 566, "symmetry": "B2", "area_percent_of_strongest": null, "kinetic_energy_and_motion": "O 96%; stretches Sn–O and Ti–O"}, {"frequency_cm-1": 569, "symmetry": "A1", "area_percent_of_strongest": null, "kinetic_energy_and_motion": "O 98%; stretches Ti–O"}, {"frequency_cm-1": 577, "symmetry": "A1", "area_percent_of_strongest": null, "kinetic_energy_and_motion": "O 98%; stretches Ti–O"}, {"frequency_cm-1": 587, "symmetry": "B2", "area_percent_of_strongest": null, "kinetic_energy_and_motion": "O 94%; stretches Sn–O"}, {"frequency_cm-1": 588, "symmetry": "A1", "area_percent_of_strongest": null, "kinetic_energy_and_motion": "O 96%; stretches Sn–O"}, {"frequency_cm-1": 595, "symmetry": "B1", "area_percent_of_strongest": null, "kinetic_energy_and_motion": "O 94%; stretches Sn–O"}, {"frequency_cm-1": 605, "symmetry": "A1", "area_percent_of_strongest": null, "kinetic_energy_and_motion": "O 96%; stretches Sn–O"}, {"frequency_cm-1": 613, "symmetry": "A1", "area_percent_of_strongest": null, "kinetic_energy_and_motion": "O 96%; stretches Sn–O and Ti–O"}, {"frequency_cm-1": 685, "symmetry": "A1", "area_percent_of_strongest": null, "kinetic_energy_and_motion": "O 85%; stretches Sn–O and Ti–O"}, {"frequency_cm-1": 692, "symmetry": "A1", "area_percent_of_strongest": null, "kinetic_energy_and_motion": "O 85%; stretches Ti–O and Sn–O"}, {"frequency_cm-1": 702, "symmetry": "A1", "area_percent_of_strongest": null, "kinetic_energy_and_motion": "O 91%; stretches Sn–O and Ti–O"}, {"frequency_cm-1": 712, "symmetry": "A1", "area_percent_of_strongest": null, "kinetic_energy_and_motion": "O 94%; stretches Sn–O and Ti–O"}, {"frequency_cm-1": 723, "symmetry": "A1", "area_percent_of_strongest": null, "kinetic_energy_and_motion": "O 81%, Ti 16%; stretches Ti–O"}, {"frequency_cm-1": 743, "symmetry": "A1", "area_percent_of_strongest": null, "kinetic_energy_and_motion": "O 73%, Ti 26%; stretches Ti–O"}, {"frequency_cm-1": 763, "symmetry": "A1", "area_percent_of_strongest": null, "kinetic_energy_and_motion": "O 99%; stretches Sn–O and Ti–O"}, {"frequency_cm-1": 777, "symmetry": "A1", "area_percent_of_strongest": null, "kinetic_energy_and_motion": "O 94%; stretches Ti–O"}, {"frequency_cm-1": 790, "symmetry": "A1", "area_percent_of_strongest": null, "kinetic_energy_and_motion": "O 100%; stretches Ti–O and Sn–O"}], "optical_modes_by_where_symmetry_allows_them": {"Raman": "10A2", "Raman and infrared": "29A1 + 24B1 + 24B2"}, "mean_electronic_permittivity": 5.6}, "ground_state": {"method": "r²SCAN", "program": "dft", "energy_above_hull_meV_per_atom": 36, "magnetic_order": "none"}, "notes_on_the_results": {"notes": ["Its lines under 50 cm⁻¹ aren't counted among the strongest, in the shares or in the efficiencies. They lie close to the laser's own line, and their areas go nearly as the inverse square of an unsure frequency. As calculated, and in percent of the strongest line above 50 cm⁻¹, the area is 23 at 13 cm⁻¹.", "By the unsettled areas, the line of largest area above 50 cm⁻¹, at 577 cm⁻¹ and of symmetry A1, has an efficiency of 295 × 10⁻⁹ per cm and steradian, and 20% of the area of all the transverse lines above 50 cm⁻¹. Together, they have 1501 × 10⁻⁹ per cm and steradian.", "No strongest line or area counts as a value, since the structure is unstable as calculated.", "In the vibration at 577 cm⁻¹, with the largest move of an atom taken as 0.1 Å, the first-order changes of length include −0.06 to +0.09 Å for Ti–O (1.92 to 2.02 Å long, and changing most at 1.98) and −0.09 to +0.03 Å for Sn–O (2.04 to 2.08 Å long, and changing most at 2.07).", "For the three strongest lines above 50 cm⁻¹ by the unsettled areas, the sites with at least 15% of the kinetic energy are: O4 (27%) and O9 (22%) in the A1 line at 577 cm⁻¹; O8 (24%), O6 (22%), O10 (21%) and O7 (18%) in the B2 line at 431 cm⁻¹; O1 (30%), O6 (22%) and O7 (16%) in the A1 line at 613 cm⁻¹. An element's sites are numbered in the structure's order.", "With a least direct gap of only 2.20 eV in r²SCAN, the Raman strengths are rough, and in our test a gap of 1.2 eV gave ZnO the wrong strongest line. They grow fast as a gap narrows, so any error in the gap shows in them, and a laser of 2.33 eV that is near the real gap, or above it, gives other strengths, by resonance.", "An imaginary frequency means that in r²SCAN the crystal would distort along that vibration. Moving the atoms along the vibration at 73i cm⁻¹ would lower the space group to Cm."]}, "run_times": {"this_property": ["r²SCAN DFPT Γ-point phonons, permittivity and Born charges with their ground state (30 atoms, 50 k-points, further k-points of its own for the field's response): 3.5 min on 16 vCPUs (AMD EPYC).", "r²SCAN DFPT Raman tensors and χ⁽²⁾ with their ground state (30 atoms, 50 k-points, further k-points of its own for the field's response): 6.8 min on 16 vCPUs (AMD EPYC).", "Together these used 2.8 vCPU-hours."]}}